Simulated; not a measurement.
{"formula": "Au2InGe", "space_group": "R-3m", "property": "electric field gradients and quadrupole couplings", "method": {"name": "r²SCAN", "program": "dft", "known_error": "These runs use's own PAW data, which differ from the ground state's."}, "notes": ["The gradients are for atoms at rest. Vzz is the tensor's principal value of largest size. A coupling is the size of eQVzz/h, for the isotope's tabulated quadrupole moment Q (Stone, IAEA, INDC(NDS)-0833, 2021).", "Spin–orbit coupling is left out, which can move the gradients at and beside Au and In. In our tests it moved some heavy elements' by next to nothing, and Bi's in Bi₂Se₃ by over half."], "caution": "Some of these results are doubtful; see the notes after them.", "values": {"sites": {"Au": {"Vzz_1e21_V_per_m2": 5.13, "asymmetry": 0.0, "Vzz_axis": "along c", "isotope": "197Au", "quadrupole_coupling_size_MHz": 67.8, "highest_NQR_line_MHz": 33.9}, "In": {"Vzz_1e21_V_per_m2": 0.21, "asymmetry": 0.0, "isotope": "115In", "quadrupole_coupling_size_MHz": 4.01, "highest_NQR_line_MHz": 0.668}, "Ge": {"Vzz_1e21_V_per_m2": 4.13, "asymmetry": 0.0, "isotope": "73Ge", "quadrupole_coupling_size_MHz": 19.6, "highest_NQR_line_MHz": 3.26}}}, "structure": {"cell": {"a": 4.007, "c": 18.08}, "sites": [["Au", "6c", 0, 0, 0.2414], ["In", "3a", 0, 0, 0], ["Ge", "3b", 0, 0, 0.5]], "relaxed_in": "r²SCAN", "starting_structure": "a calculated one from the Alexandria database"}, "ground_state": {"method": "r²SCAN", "program": "dft", "energy_above_hull_meV_per_atom": 111, "magnetic_order": "none"}, "notes_on_the_results": {"notes": ["By Löwdin's projections in the DFT code, Au's d orbitals hold 9.60 electrons, and dxy + dx²−y² − (dxz + dyz)/2 − dz² is −0.02, with z along the axis of Vzz. These counts move charge from anions to cations, so they compare only between sites with like neighbours, and to about 0.03 electron. A positive imbalance makes Vzz more positive, but uneven p orbitals, which aren't counted, often outweigh it.", "The gradient at Au is less sure than the known error says. Those of linear gold(I) were 11 to 38% too small, and those of square-planar gold(III) up to 1.9 mm/s off, most of all where the measured one is near zero.", "At In and Ge, a coarser mesh of k-points may change the gradient by up to a quarter, or by 0.04 × 10²¹ V/m² where it is small.", "The remaining notes are on the crystal's structure and ground state.", "Another structure of this formula, one from Alexandria in space group Pmmn, lies 67 meV per atom below the crystal."]}, "run_times": {"this_property": ["r²SCAN single point with electric field gradients (4 atoms, 12,544 k-points): 2.2 min on 4 vCPUs (Intel Xeon).", "r²SCAN single point with electric field gradients on a coarser k-mesh as a check (4 atoms, 5,324 k-points): 63 s on 4 vCPUs (Intel Xeon).", "r²SCAN single point (4 atoms, 2,916 k-points): 19 s on 4 vCPUs (Intel Xeon).", "Together these used 14 vCPU-minutes."]}}